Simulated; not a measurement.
{"formula": "SnSe", "space_group": "R3m", "property": "electric field gradients and quadrupole couplings", "method": {"name": "r²SCAN+rVV10", "program": "dft", "known_error": "In our tests on 74 crystals, 83 quadrupole couplings of various elements lay typically 10% from the measured ones, and within 25% four times in five, though small ones can be far off."}, "notes": ["The gradients are for atoms at rest. Vzz is the tensor's principal value of largest size.", "Spin–orbit coupling is left out, which can move the gradients at and beside Sn. In our tests it moved some heavy elements' by next to nothing, and Bi's in Bi₂Se₃ by over half.", "The remaining notes are on the crystal's structure and ground state.", "With spin–orbit coupling a gap in r²SCAN+rVV10 is usually too narrow, so it needn't be nearer the real one than the gap without."], "caution": "The crystal's structure or ground state is in some doubt; see the notes after the results.", "structure": {"cell": {"a": 4.224, "c": 10.494}, "sites": [["Sn", "3a", 0, 0, 0], ["Se", "3a", 0, 0, 0.4836]], "relaxed_in": "r²SCAN+rVV10", "starting_structure": "a calculated one from the Alexandria database"}, "values": {"sites": {"Sn": {"Vzz_1e21_V_per_m2": -0.72, "asymmetry": 0.0}, "Se": {"Vzz_1e21_V_per_m2": -0.53, "asymmetry": 0.0, "Vzz_axis": "along c"}}}, "ground_state": {"method": "r²SCAN+rVV10", "program": "dft", "energy_above_hull_meV_per_atom": 40, "magnetic_order": "none"}, "notes_on_the_results": {"notes": ["By Löwdin's projections, Se's p orbital along the axis of Vzz holds 1.50 electrons, and the two across it 1.49 each on average. These counts move charge from anions to cations, so they compare only between sites with like neighbours, and to about 0.03 electron. In our tests an imbalance of under 0.2 electron followed the gradient poorly.", "The remaining notes are on the crystal's structure and ground state.", "The crystal lies 40 meV per atom above another structure of this formula, one from the Materials Project in space group Pnma.", "In r²SCAN+rVV10, a gap as narrow as this crystal's is often half the real one, or less."]}, "run_times": {"this_property": ["r²SCAN+rVV10 single point with electric field gradients (2 atoms, 9×9×9 k-mesh): 5 s on 4 vCPUs (AMD EPYC).", "r²SCAN+rVV10 single point (2 atoms, 9×9×9 k-mesh): 7 s on 4 vCPUs (AMD EPYC).", "Together these used 48 vCPU-seconds."]}}